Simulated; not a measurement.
{"formula": "Ca6N3H2", "space_group": "C2/m", "property": "Bader charges", "method": {"name": "r²SCAN, with Bader's analysis of the density", "program": "our DFT code", "known_error": "In our tests on over 100 crystals, our DFT code's and VASP's mean charges of an element differed by 0.01 e in the median, and by about 0.3 e at most, in perchlorates, where our DFT code's match a calculation with all the electrons."}, "notes": ["A Bader charge is not an oxidation state: in a salt it's usually smaller, and in an alloy it also counts how the atoms share the space.", "Our own script averages the atoms' charges, and gives any maximum of the density on a bond between two like atoms of a non-metal or metalloid to those atoms.", "The remaining notes are on the crystal's structure and ground state.", "r²SCAN can choose the wrong magnetic order, or give one to a crystal that really has none."], "caution": "The crystal's structure or ground state is in some doubt; see the notes after the results.", "structure": {"cell": {"a": 6.195, "b": 10.729, "c": 6.252, "beta": 109.28}, "sites": [["Ca", "4i", 0.2597, 0, 0.7924], ["Ca", "8j", 0.2347, 0.169, 0.2113], ["N", "2a", 0, 0, 0], ["N", "4g", 0, 0.3332, 0], ["H", "4h", 0, 0.1674, 0.5]], "relaxed_in": "r²SCAN", "starting_structure": "a calculated one from the Alexandria database"}, "values": {"mean_charges_e": {"Ca": 1.37, "N": -2.02, "H": -0.83}, "mean_basin_volumes_Å3": {"Ca": 14.8, "N": 20.8, "H": 16.5}, "electrons_outside_the_atoms_per_formula_unit": 0.52}, "ground_state": {"method": "r²SCAN", "program": "our DFT code", "energy_above_hull_meV_per_atom": 18, "magnetic_order": "ferromagnetic", "kind_of_order_is_decided_in_this_method": false}, "notes_on_the_results": {"notes": ["The density has maxima away from the nuclei, whose 0.52 electrons per formula unit belong to no atom.", "The basins leave out 6% of the cell, where the density is under 0.001 electrons per bohr³ or belongs to no atom.", "The remaining notes are on the crystal's structure and ground state.", "The magnetic order is undecided, since no order with opposed spins was tried.", "Where a spin is spread over several atoms, as here, the gap in r²SCAN was typically about half of HSE06's in our tests."]}, "run_times": {"this_property": ["Our DFT code, r²SCAN single point with Bader charges (11 atoms, 6×6×6 k-mesh, spin-polarised): 9 s on 16 vCPUs (AMD EPYC)."]}}